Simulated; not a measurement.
{"property": "how strain changes a hop's barrier", "host": "orthorhombic Si2N2O", "formula": "Si2N2O", "defect": "an interstitial Au", "symbol": "Au_i", "method": "Plane-wave PAW DFT, in a supercell of 160 sites with one k-point away from Γ, Gaussian smearing of 0.01 eV and no symmetry, at 0 K and without vibrations, dispersion or spin–orbit coupling. The starts are the lowest form and the highest saddle of the lowest path for long-range travel that a search with elastic bands had found in r²SCAN, without strain and with an older build. r²SCAN relaxed the atoms to 0.005 eV/Å without strain, and to 0.01 at each strain of the series. The saddle, to twice those forces, came from a minimum-mode search that tested its curvature and order once but not its ends, and was mostly followed by relaxations across that mode and our own Newton steps along it. HSE06 and PBEsol each moved the atoms again, without strain. Each method has its own lattice and elastic constants, and its cutoff's middle is 570 eV in r²SCAN, 510 eV in HSE06 and 510 eV in PBEsol. Each relaxed cell was searched for lower electronic states. A strained one starts from the unstrained structure and magnetic order, so another form may come lower under strain. Dipoles come from the stress less the perfect supercell's, averaged over the defect's own symmetry. Charged formation energies have Kumagai and Oba's correction, with r²SCAN's static permittivity and its slope in the strain. Their dipoles take the band edge's own slope, in place of the program's estimated offset. A barrier is a plain difference of energies.", "known_error": "This kind missed its check against measurements. The main methods missed five measured migration volumes, all small, by 93% of their mean size on average. Only one was in a host with a gap, germanium, where r²SCAN has the right sign but over twice the size. No saddle's anisotropy was checked. A migration volume can depend on the supercell's size, mostly in oxides and Ge. In r²SCAN a larger supercell changed 13 of 77 migration volumes by over 10% and 0.5 Å³, with a median of 19% among those. Ten of them were among the 32 in oxides, and two among the five in Ge.", "definitions": "Strain and stress are positive in tension. The conventional cell's a lies along x and its b in the plane of x and y, and tensors are listed as xx, yy, zz, yz, xz and xy. The elastic dipole is minus the formation energy's slope in the strain, with the atoms' chemical potentials fixed. The relaxation volume is that energy's slope in the pressure, where 1 Å³ is 6.24 meV/GPa. It's the crystal's change of volume at a fixed number of sites. An atom's listed neighbours are only its nearest, and may leave out bonds that are over about a tenth longer. A charged defect's values depend on where its electrons go, and have the Fermi level tied to the valence band's top unless they name the conduction band. Where a strain splits either edge, dipoles and slopes take its mean. The barrier is the saddle's energy over the lowest form's, which needn't lie beside it, and leaves out the defect's formation. The migration dipole is the saddle's less the mean over the lowest form's orientations, and a positive migration volume means that pressure raises the barrier. Under biaxial strain the crystal is a film on the named plane with a free face, and under uniaxial stress a bar along the named direction with free sides, both by linear elasticity.", "notes": ["Another form lay within 0.15 eV of the lowest, and could fall below it under strain.", "This charge needn't be the stable one at a given Fermi level.", "Without strain, one such path runs only along one line, or any equivalent one, and the search found none as low that spreads further.", "The series has no value for the saddle at a biaxial strain of -2%, since the search left this saddle."], "host_crystal": {"space_group": "Cmc2_1", "a_b_c_Å": {"r²SCAN": [8.885, 5.501, 4.856], "HSE06": [8.887, 5.506, 4.857], "PBEsol": [8.92, 5.517, 4.864]}, "volume_per_atom_Å3": {"r²SCAN": 11.87, "HSE06": 11.88, "PBEsol": 11.97}, "bulk_modulus_GPa": {"r²SCAN": 134, "HSE06": 143, "PBEsol": 123}, "elastic_constants_in_r²SCAN_GPa": {"C11": 322, "C12": 78, "C13": 51, "C22": 245, "C23": 31, "C33": 338, "C44": 144, "C55": 64, "C66": 79}, "band_gap_eV": {"r²SCAN": 5.63, "HSE06": 6.59, "PBEsol": 4.95}, "gap_under_pressure_meV_per_GPa": {"r²SCAN": 66.4, "HSE06": 57.8, "PBEsol": 64.8}}, "lowest_form": {"charge": -1, "net_spin_μB": 0, "structure_in_r²SCAN": {"point_group_within_0.1_Å": "m", "in_words": "One Au lies between the sites, with 2 Si at 2.54 Å, 2 O at 2.67 to 2.76 Å, 4 N at 2.87 to 2.89 Å and 2 Si at 2.96 to 2.97 Å. One O lies between the sites, with 2 Si at 1.65 Å. A site of O, which in the perfect crystal has 2 neighbours at a mean 1.62 Å, is empty, with 2 Si at 1.55 Å from its middle.", "nearest_atoms_Å": ["O 0.00 1.18 -0.13", "Au 0.00 -1.47 0.21", "Si -1.51 0.58 0.17", "Si 1.51 0.58 0.17", "O 0.00 -2.97 2.52", "N -2.64 -0.58 -0.58", "N 2.64 -0.58 -0.57", "N -1.99 -3.38 -0.60", "N 1.99 -3.39 -0.59", "Si -2.90 -2.12 0.17", "Si 2.89 -2.12 0.17"]}, "Bader_charges_and_volumes_in_r²SCAN": "Au -0.70 e and 26.3 Å³; O -1.67 e and 13.5 Å³; the perfect host's N -2.41 e and 17.5 Å³; the perfect host's O -1.70 e and 17.9 Å³; the perfect host's Si +3.26 e and 3.0 Å³", "elastic_dipole_eV": {"r²SCAN": [20.7, 9.1, 12.0, -1.4, 0.0, 0.0], "HSE06": [18.8, 8.0, 11.2, -1.5, 0.0, 0.0], "PBEsol": [18.0, 7.5, 10.6, -1.3, 0.0, 0.0]}, "relaxation_volume_Å3": {"r²SCAN": 15.7, "HSE06": 13.2, "PBEsol": 14.7}, "relaxation_volume_with_the_Fermi_level_at_the_conduction_band_Å3": {"r²SCAN": 5.0, "HSE06": 4.0, "PBEsol": 4.3}}, "saddle": {"charge": -1, "net_spin_μB": 0, "structure_in_r²SCAN": {"point_group_within_0.1_Å": "1", "in_words": "One Au lies between the sites, with 1 Si at 2.41 Å, 2 O at 2.60 to 2.65 Å, 1 Si at 2.76 Å and 3 N at 2.76 to 2.88 Å. One O lies between the sites, with 2 Si at 1.61 to 1.68 Å. A site of O, which in the perfect crystal has 2 neighbours at a mean 1.62 Å, is empty, with 1 Si at 1.51 Å and 1 Si at 1.74 Å from its middle. The host's other largest moves are N by 0.37 Å.", "nearest_atoms_Å": ["O -0.13 -1.08 0.49", "Au 0.17 1.29 -0.65", "Si 1.43 -0.48 0.37", "Si -1.69 -0.68 0.45", "O -0.05 3.19 -2.42", "N -2.60 0.62 -0.30", "Si 1.54 3.27 -2.00", "N 2.81 0.60 -0.27", "N 2.01 3.47 -0.35"]}, "Bader_charges_and_volumes_in_r²SCAN": "Au -0.71 e and 27.1 Å³; O -1.67 e and 13.5 Å³", "elastic_dipole_eV": {"r²SCAN": [23.9, 12.5, 11.8, 0.8, -2.2, 4.7], "HSE06": [22.2, 10.6, 11.1, 0.8, -2.5, 5.0], "PBEsol": [21.2, 10.5, 10.3, 1.3, -1.6, 3.8]}, "relaxation_volume_Å3": {"r²SCAN": 18.3, "HSE06": 15.4, "PBEsol": 17.3}, "relaxation_volume_with_the_Fermi_level_at_the_conduction_band_Å3": {"r²SCAN": 7.7, "HSE06": 6.1, "PBEsol": 6.9}}, "hop": {"largest_moves_between_its_ends": "Au by (0.0, -0.3, -2.4) Å, O by (0.0, 0.8, 0.2) Å and O by (0.0, 0.8, 0.0) Å", "barrier_eV": {"r²SCAN": 0.59, "HSE06": 0.57, "PBEsol": 0.55}, "migration_dipole_eV": {"r²SCAN": [3.2, 3.4, -0.1, 0.8, -2.2, 4.7], "HSE06": [3.3, 2.7, -0.1, 0.8, -2.5, 5.0], "PBEsol": [3.3, 2.9, -0.3, 1.3, -1.6, 3.8]}, "migration_volume_Å3": {"r²SCAN": 2.7, "HSE06": 2.1, "PBEsol": 2.6}, "slopes_of_the_barrier": {"meV_per_%_of_biaxial_strain": {"(0 0 1)": {"r²SCAN": -67, "HSE06": -60, "PBEsol": -63}}, "meV_per_%_of_strain_under_uniaxial_stress": {"[1 0 0]": {"r²SCAN": -22, "HSE06": -25, "PBEsol": -24}}}, "classical_rates_with_an_assumed_prefactor_of_1e13_per_s": {"at_400_°C": {"log10_of_hops_per_s": {"r²SCAN": 8.6, "HSE06": 8.7, "PBEsol": 8.9}, "factor_at_1_GPa_of_pressure": {"r²SCAN": 0.75, "HSE06": 0.79, "PBEsol": 0.76}, "range_of_the_methods_in_decades": 0.3}}}, "agreement_of_the_methods": "Each of the defect's volumes and slopes has 3 methods. Of the 7 that aren't close to zero, they agree on every sign, and their range is a median 16% of the largest size.", "series_in_r²SCAN": {"hydrostatic_pressure": {"volume_change_%": [-1.5, 0.0, 1.5], "pressure_GPa": [1.95, 0.0, -2.08], "lowest_form": {"mean_distance_from_Au_to_its_2_nearest_Si_Å": [2.522, 2.539, 2.558]}, "saddle": {"mean_distance_from_Au_to_its_1_nearest_Si_Å": [2.397, 2.407, 2.419]}, "barrier_eV": [0.623, 0.586, 0.556]}, "biaxial_strain_on_(0 0 1)": {"strain_%": [-2.0, -1.0, 0.0, 1.0, 2.0], "stress_GPa": [-6.44, -3.37, 0.0, 3.68, 7.53], "volume_change_per_unit_strain": 1.76, "lowest_form": {"mean_distance_from_Au_to_its_2_nearest_Si_Å": [2.5, 2.521, 2.539, 2.554, 2.566]}, "saddle": {"mean_distance_from_Au_to_its_1_nearest_Si_Å": [null, 2.388, 2.407, 2.428, 2.445]}, "barrier_eV": [null, 0.653, 0.586, 0.522, 0.466]}, "uniaxial_stress_along_[1 0 0]": {"strain_%": [-1.0, 0.0, 1.0], "stress_GPa": [-2.91, 0.0, 2.94], "volume_change_per_unit_strain": 0.57, "lowest_form": {"mean_distance_from_Au_to_its_2_nearest_Si_Å": [2.562, 2.539, 2.524]}, "saddle": {"mean_distance_from_Au_to_its_1_nearest_Si_Å": [2.414, 2.407, 2.4]}, "barrier_eV": [0.611, 0.586, 0.565]}}, "run_times": ["r²SCAN relaxation and search for lower states of the perfect supercell, in the DFT code (160 atoms): 101 s on 8 vCPUs (AMD EPYC).", "r²SCAN relaxation and search for lower states, in the DFT code (161 atoms): 296 s on 8 vCPUs (AMD EPYC 9755).", "r²SCAN relaxations and searches for lower states under strain of the perfect supercell, in the DFT code, 3 runs (160 atoms): 156 to 574 s each on 8 vCPUs (AMD EPYC).", "r²SCAN relaxations and searches for lower states under strain, in the DFT code (161 atoms): 1,696 s on 8 vCPUs (AMD EPYC 9755).", "r²SCAN saddle search and search for lower states, in the DFT code (161 atoms): 859 s on 8 vCPUs (AMD EPYC 9755).", "r²SCAN saddle searches and searches for lower states under strain, in the DFT code (161 atoms): 3,318 s on 8 vCPUs (AMD EPYC 9755).", "HSE06 relaxation and search for lower states of the perfect supercell, in the DFT code (160 atoms): 24 s on one H200.", "HSE06 relaxation and search for lower states, in the DFT code (161 atoms): 30 s on one H100.", "HSE06 saddle search and search for lower states, in the DFT code (161 atoms): 42 s on one H100.", "PBEsol relaxation and search for lower states of the perfect supercell, in the DFT code (160 atoms): 53 s on 8 vCPUs (AMD EPYC).", "PBEsol relaxation and search for lower states, in the DFT code (161 atoms): 79 s on 8 vCPUs (AMD EPYC 9755).", "PBEsol saddle search and search for lower states, in the DFT code (161 atoms): 245 s on 8 vCPUs (AMD EPYC 9755)."]}